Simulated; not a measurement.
{"formula": "BaZrGe3O9", "space_group": "P-6c2", "property": "large polarons", "method": {"name": "r²SCAN, by Fröhlich's model and Feynman's solution of it, from the band masses, the Born charges and the vibrations at Γ", "program": "dft", "known_error": "In our tests on six simple semiconductors and halides, the electrons' coupling lay within 20% of the value that follows from measurements in five (listed by Devreese, arXiv:cond-mat/0004497) and was half of it in CuCl (whose measured phonon we took from memory), and holes, edges of d or f bands and compounds of Pb, Bi or Po weren't tested."}, "notes": ["Masses are in electron masses, at the polar phonons' energy from each band edge, and α is the Fröhlich coupling. The model leaves out short-range forces, which can trap a carrier whatever its α.", "The remaining notes are on the crystal's structure and ground state.", "The gap in r²SCAN is typically 20 to 30% too narrow, by our tests."], "values": {"electron_frohlich_coupling": 2.73, "electron_polaron_binding_meV": 149, "electron_polaron_mass_m_e": 0.86, "hole_frohlich_coupling": 9.0, "hole_polaron_binding_meV": null, "hole_polaron_mass_m_e": null, "mean_longitudinal_polar_phonon_meV": 53}, "structure": {"cell": {"a": 6.947, "c": 10.492}, "sites": [["Ba", "2a", 0, 0, 0], ["Zr", "2c", "1/3", "2/3", 0], ["Ge", "6k", 0.4386, 0.0428, 0.25], ["O", "6k", 0.4021, 0.2772, 0.25], ["O", "12l", 0.0979, 0.4059, 0.1118]], "relaxed_in": "r²SCAN", "starting_structure": "a calculated one from the Open Quantum Materials Database"}, "ground_state": {"method": "r²SCAN", "program": "dft", "energy_above_hull_meV_per_atom": 12, "magnetic_order": "none"}, "notes_on_the_results": {"notes": ["ε∞ is 3.11 and ε₀ is 10.4, and 1/ε∞ − 1/ε₀, as a mean over directions, is 0.226. The longitudinal polar modes that screen most lie between 14 and 113 meV. One mean stands for them only roughly.", "Electrons, at Γ: the conductivity mass is 0.49, and α uses ⟨√m⟩² = 0.49. Summed over the polar modes, α is 2.73, and with a mean phonon of 53 meV the length √(ħ/2mω) is 12.2 Å. The polaron is bound by 149 meV, and its mass is 0.86.", "Holes, at K: the conductivity mass is 3.9, and α uses ⟨√m⟩² = 5.4. Summed over the polar modes, α is 9.00, and with a mean phonon of 53 meV the length √(ħ/2mω) is 3.6 Å. The polaron is bound by 612 meV, and its mass is 980. With the band's anisotropy, the coupling is taken to add to the polaron's mass as α = 11.75 would in a round band. By direction and band, the masses run from about 1.9 to 14 or more, so one mass stands for them only roughly. The polaron's binding and mass count as no value, since so strongly coupled a carrier may well trap itself and hop, which a large polaron's model doesn't describe."]}, "run_times": {"this_property": ["r²SCAN DFPT Γ-point phonons, permittivity and Born charges with their ground state (28 atoms, 48 k-points, further k-points of its own for the field's response): 2.9 min on 16 vCPUs (Intel Xeon).", "r²SCAN single point with band energies, 2 runs (28 atoms, 48 k-points): 32 s (bands at 42 k-points) and 32 s (bands at 56 k-points) on 16 vCPUs (Intel Xeon).", "Together these used 63 vCPU-minutes."]}}